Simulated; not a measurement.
{"formula": "LaRu4As12", "space_group": "Im-3", "property": "phonon-limited electrical resistivity", "method": {"name": "An attempt at harmonic phonons and their coupling to the electrons by linear response in r²SCAN, without spin–orbit coupling, and then at the Boltzmann equation, whose result our own script scales to the converged plasma energy", "program": "dft"}, "notes": ["The DFT code relaxed the crystal again in r²SCAN, where its volume is the same. Linear response gave its harmonic phonons and their coupling to the electrons, on a mesh that stands for a supercell 15 Å wide. The electrons' smearing of 0.4 eV, with which the phonons were calculated, can hide a weak charge-density wave. For the sums over the Fermi surface, the phonons and their coupling were interpolated onto a much denser mesh."], "caution": "Some of these results are doubtful; see the notes after them.", "structure": {"cell": {"a": 8.545}, "sites": [["La", "2a", 0, 0, 0], ["Ru", "8c", 0.25, 0.25, 0.25], ["As", "24g", 0, 0.15, 0.3502]], "relaxed_in": "r²SCAN", "starting_structure": "a calculated one from the Open Quantum Materials Database"}, "values": {"resistivity_300K_microohm_cm": null}, "ground_state": {"method": "r²SCAN", "program": "dft", "energy_above_hull_meV_per_atom": 0, "magnetic_order": "none"}, "notes_on_the_results": {"notes": ["No value is given. Its Fermi surface has features that are too fine for the mesh. There were 2 runs, in which the phonons' mesh, the k-points and the Fermi surface's mesh stood for supercells of the following widths. At 15, 30 and 89 Å, the Fermi surface wasn't well resolved, and λ was 1.23. At 15, 30 and 118 Å, the same happened. No larger mesh was tried, by our limits on a calculation's memory and time.", "The run's numbers follow all the same. They may be far off.", "By the Boltzmann equation, phonons give a perfect crystal 256 μΩ cm at 300 K.", "Carriers, in r²SCAN: a plasma energy of 1.72 eV, 0.63 states per eV per atom at the Fermi level, and a root mean square speed of 0.18 × 10⁶ m/s. The density of states is averaged over much less than 0.1 eV, and a mean over that range differs from it.", "Scattering: λ = 1.23, and λ_tr = 1.20 with each collision counted by how much it turns the current. Half of λ_tr comes from phonons under 21.7 meV. The lifetime, by Drude's formula, is 6.45 fs.", "In μΩ cm, the resistivity is 1207 λ_tr over the square of the plasma energy in eV, times 0.94 for how fully 300 K excites the phonons, and times 0.56 for the rest: the current favours the states that scatter least, and the bands change within kT of the Fermi level. With only the temperature and the phonons' excitation changed, as in Ziman's formula, it rises by 0.373% per K at 300 K, and falls to 33.0 μΩ cm at 77 K, where that formula errs high. Half of the resistivity at 77 K comes from phonons under 17.1 meV.", "The mean free path, weighted by the current, is 2.69 nm. That is so short that a real crystal's resistivity would begin to saturate, below this value. A square wire 8 nm wide along an edge of the cubic cell would have 308 μΩ cm, if its walls scatter every electron diffusely. Wires in other directions may differ: in our two tests on cubic metals, they gave up to 7% more in NiAl, and about twice as much in ReO₃.", "By Drude's formula, the resistivity is scaled from the plasma energy on the Fermi surface's mesh to the converged one. The mean free path isn't scaled, and its change with the mesh isn't given. With an eighth of the points on the mesh for the Fermi surface, the resistivity comes out within 1%, and the wire's differs by under 1%. The density of states on the mesh for the Fermi surface is 35% above the converged one, so λ is probably about as much too high. The figure that is given for the states at the Fermi level is the converged one, and not the mesh's. These numbers are from the run at 15, 30 and 118 Å.", "The Fermi level lies on a narrow peak, where the density of states is 73% above its mean over about 0.2 eV either way. The smeared phonons don't feel that peak, and scattering would wash it out, so λ may be too high."], "on_the_method": {"known_error": "In our tests it gave 0.35 to 1.6 times the measured resistivities of 37 compounds, and typically 0.85 times. Those runs had passed the checks that this one failed."}}, "run_times": {"this_property": ["r²SCAN single point, 2 runs (17 atoms): 7 s (3×3×3 k-mesh) and 21 s (256 k-points) on 4 vCPUs (Intel Xeon).", "r²SCAN relaxation (17 atoms, 5×5×5 k-mesh, 2 steps): 8 s on 16 vCPUs (AMD EPYC).", "r²SCAN DFPT electron–phonon coupling with its ground state, Boltzmann resistivity and Eliashberg equations, 2 runs (17 atoms, 4×4×4 k-mesh, 2×2×2 q-mesh): 15 min (16×16×16 fine k- and q-mesh) and 15 min (12×12×12 fine k- and q-mesh) on 60 vCPUs (Intel Xeon).", "Together these used 30 vCPU-hours."]}}